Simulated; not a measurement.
{"material": "amorphous SiO₂/largely crystalline HfO₂ with an oxide layer of 50% Dy and 50% Ra", "family": "dipole layers between amorphous silica and largely crystalline hafnia", "design": {"dopant": "Dy", "codopant": "Ra", "share": 50}, "added_cations_1e14_per_cm2": {"Dy": 3.63, "Ra": 3.63}, "method": "Learned potentials made this structure. NEP89 quenched the two films, and PET-MAD relaxed them, and then, with every mass set to 25 u, melted the middle of the stack at 5000 K, held it at 3200 K for 4.5 ps, cooled it to 1400 K in 9 ps and then to 100 K, and relaxed it. r²SCAN in our DFT code at 500 eV (PAW, Γ point, dipole correction) then relaxed it for up to 12 steps, towards 0.12 eV/Å. Atoms tagged 0 stayed where the potentials put them, and those tagged 2 moved as one body. The undoped stacks' and crystalline oxides' values were calculated beforehand in our DFT code, with the same PAW files. A threshold shift is the vacuum step of a blank, which is the same stack with a layer of HfO₂, less this stack's. The learned potential is poor for open 4f shells, so it melted Y in place of Dy, and only the DFT relaxation tells the two apart. There Dy is trivalent, with its 4f electrons held in the core, so their levels are left out of the gap.", "check_against_measurements": "This method missed its check: for six elements, differences between mean shifts were 0.32 V off, where 0.25 was allowed and predicting no change gives 0.44. That supports a large change's direction, and not its size. The other quantities are unchecked. Measured with Dy alone, in other stacks: about −0.25 V from a 1 nm cap, of which an unknown share reached the interface (Van Elshocht et al., Journal of Vacuum Science and Technology B 27, 209, 2009). No measured shift was compared for Ra.", "limits": "There is no silicon channel, gate metal or fixed charge, and the layer was put at the interface by hand. The potentials have no explicit long-range electrostatics. PET-MAD's energies favour large dipoles more than r²SCAN's do, so it probably exaggerates differences between layers. The slab's free faces can set its gap. The melt's height is fixed by an assumed volume for each oxide, which the added thickness mostly repeats.", "note": "This is one small glass. Its step scatters from glass to glass by 0.6 to 1.2 V, depending on the layer, so only the mean of many is a prediction. A state's shares are as our DFT code divides it among the atoms, and another division would give other shares.", "caution": "Some of these results are doubtful; see the notes after them.", "zero_of_the_shifts": "The blank only adds HfO₂ to HfO₂, which should shift nothing, yet its vacuum step lies 0.26 ± 0.05 V from that of the stack with no layer, for an unknown cause. So the zero of these shifts is unsure by about that much, and those from the blank were mostly more negative than the measured ones.", "threshold_shift_of_all_cells_V": {"mean": -0.805, "standard_error": 0.084, "cells": 126, "mean_from_the_stack_with_no_layer": -0.534}, "r2SCAN": {"vacuum_step_hafnia_less_silica_eV": -2.103, "slab_gap_eV": 3.749, "highest_filled_state_shares": {"O": 0.95, "Si": 0.04, "Hf": 0.0, "Dy": 0.01, "Ra": 0.0}, "lowest_empty_state_shares": {"O": 0.43, "Si": 0.0, "Hf": 0.55, "Dy": 0.01, "Ra": 0.01}, "threshold_shift_V": 0.197, "largest_force_left_eV_per_angstrom": 0.153, "dopants": {"Dy": {"effective_coordination_number": 4.65, "oxygen_bond_angstrom": 2.242, "share_of_its_oxygens_on_Si": 0.63, "share_of_its_oxygens_on_Hf": 0.37}, "Ra": {"effective_coordination_number": 5.7, "oxygen_bond_angstrom": 2.78, "share_of_its_oxygens_on_Si": 0.61, "share_of_its_oxygens_on_Hf": 0.43}}, "Si_O_Si_bridges": 40, "oxygens_on_one_Si": 16, "O_O_bonds": 0}, "structure_from_the_learned_potentials": {"cell_angstrom": [10.5, 10.5, 30.0], "elements": "O O O O O Si O Si O O O O Si O Si O Si O Si O O O O Si O Si Si Si O Si O O O Si O Si Si O Si Si O O Si O O Si O Si O O O O O O O Si Si O O O O Si O O O O O O Si O O Si O Hf O O O O Hf Hf O O Hf O O Hf O O Hf O Hf O O O O O Hf O Hf O O O O O O O Hf O O O Hf Hf Hf O O Hf O Hf Hf O O O Hf Hf Hf O O O O O O Hf Hf Hf O O Hf O O O O O O Hf Dy O O O O O O Dy Dy O O Ra O O Ra Ra Dy Ra", "tags": "000101110101011001100000000101101110000000101101110011000101111110111101122221211211221121212222121122221221211221121212221111222112111211111212111111111111111111", "positions_angstrom": [[1.98, 3.914, 8.084], [7.871, 2.614, 8.202], [5.545, 5.747, 6.706], [4.087, 7.504, 9.698], [4.013, 0.08, 6.126], [4.165, 1.656, 16.07], [5.374, 5.213, 10.769], [10.37, 2.335, 10.499], [9.98, 6.447, 5.324], [0.663, 6.341, 12.349], [4.756, 4.007, 8.473], [8.068, 9.693, 12.171], [0.583, 4.335, 8.813], [6.118, 8.733, 10.674], [5.45, 5.471, 12.373], [0.914, 9.46, 9.063], [7.845, 2.907, 6.587], [7.168, 9.878, 14.72], [1.961, 0.067, 9.675], [8.814, 4.104, 6.065], [8.344, 1.584, 5.751], [6.611, 7.559, 8.383], [1.002, 4.284, 5.67], [5.262, 9.753, 6.742], [1.362, 9.98, 6.549], [8.335, 0.04, 6.274], [10.143, 5.045, 6.164], [0.971, 4.932, 11.674], [5.351, 8.254, 6.118], [9.049, 3.801, 15.338], [2.833, 2.186, 12.998], [2.798, 0.661, 8.377], [0.232, 3.438, 11.708], [7.743, 6.157, 14.115], [5.204, 2.951, 15.829], [9.176, 7.733, 5.962], [5.084, 4.227, 6.904], [10.095, 8.07, 7.259], [2.203, 3.553, 6.496], [0.196, 9.522, 7.615], [6.27, 3.27, 6.336], [4.989, 9.603, 8.329], [8.336, 9.309, 13.737], [9.394, 0.018, 7.529], [7.138, 0.423, 9.85], [5.141, 3.798, 10.01], [2.123, 1.965, 6.191], [3.52, 3.437, 12.301], [8.318, 7.645, 13.916], [7.92, 10.051, 19.495], [6.756, 10.362, 6.613], [8.835, 9.25, 5.345], [4.597, 6.758, 12.797], [7.012, 5.565, 12.822], [10.26, 2.956, 8.986], [2.582, 0.539, 6.778], [6.294, 7.138, 6.835], [5.743, 0.378, 12.165], [7.734, 7.048, 6.155], [4.224, 0.584, 14.875], [6.466, 2.935, 10.276], [6.779, 10.1, 11.231], [8.848, 1.936, 10.747], [2.493, 4.703, 12.209], [1.02, 1.197, 10.485], [10.331, 5.324, 7.767], [3.923, 3.019, 10.776], [0.969, 5.229, 10.084], [7.594, 1.965, 9.676], [10.493, 0.044, 19.361], [3.7, 4.014, 6.088], [5.405, 8.309, 9.271], [5.329, 10.079, 20.447], [1.746, 7.379, 23.148], [5.243, 0.696, 24.676], [10.495, 1.01, 22.85], [5.242, 3.503, 24.614], [5.329, 4.887, 20.785], [8.746, 2.129, 23.143], [5.049, 1.127, 19.198], [5.161, 0.878, 17.178], [1.743, 0.697, 24.671], [3.643, 3.728, 20.628], [4.824, 4.087, 13.046], [5.247, 8.756, 24.622], [5.246, 7.38, 23.153], [1.757, 7.605, 20.921], [3.4, 2.468, 19.051], [3.496, 10.045, 24.248], [2.683, 2.201, 16.41], [10.497, 10.047, 24.246], [0.651, 5.069, 19.365], [3.495, 1.011, 22.856], [8.746, 5.944, 24.673], [5.241, 5.943, 24.676], [6.999, 8.788, 22.671], [5.963, 4.655, 16.597], [10.495, 6.263, 22.854], [8.807, 1.18, 18.89], [5.132, 7.586, 21.011], [1.744, 5.943, 24.669], [3.495, 6.264, 22.853], [1.742, 3.504, 24.609], [6.995, 6.264, 22.861], [4.728, 6.067, 17.161], [3.489, 3.533, 22.659], [10.493, 4.792, 24.238], [8.608, 4.796, 20.299], [10.495, 8.784, 22.668], [8.776, 2.295, 20.9], [0.095, 8.872, 20.535], [3.491, 4.793, 24.24], [5.244, 2.129, 23.147], [0.249, 7.918, 18.769], [8.66, 2.53, 14.428], [6.996, 10.046, 24.252], [5.18, 2.34, 20.964], [1.744, 2.128, 23.14], [6.952, 8.706, 20.504], [1.748, 8.754, 24.617], [8.744, 3.505, 24.612], [10.49, 3.534, 22.655], [5.076, 6.294, 19.221], [10.294, 3.714, 20.551], [1.72, 1.081, 19.622], [8.811, 7.867, 20.982], [6.993, 3.538, 22.661], [6.995, 1.014, 22.862], [8.747, 8.756, 24.625], [0.042, 3.667, 15.938], [3.271, 10.453, 19.009], [6.993, 4.794, 24.245], [6.962, 3.651, 20.421], [3.515, 9.017, 20.543], [6.663, 7.532, 18.902], [8.75, 0.697, 24.673], [1.829, 6.689, 18.836], [1.733, 2.623, 21.023], [6.899, 2.122, 19.035], [6.405, 4.714, 18.565], [8.684, 1.029, 16.984], [3.504, 8.787, 22.666], [1.638, 6.007, 16.988], [8.746, 7.383, 23.153], [7.156, 1.371, 15.619], [6.718, 6.129, 15.377], [7.891, 3.893, 16.475], [2.816, 9.863, 10.838], [3.561, 7.786, 18.91], [1.798, 10.176, 21.041], [3.214, 5.183, 19.341], [2.988, 7.564, 11.507], [1.578, 3.842, 17.458], [0.2, 2.516, 18.869], [9.839, 9.687, 14.173], [0.756, 7.434, 14.626], [2.866, 8.774, 13.448], [9.042, 5.251, 14.53], [8.802, 6.29, 18.112], [0.596, 1.434, 14.294], [3.747, 0.204, 12.717], [4.849, 8.368, 15.49]]}, "structure_after_r2SCAN": {"cell_angstrom": [10.5, 10.5, 30.0], "elements": "O O O O O Si O Si O O O O Si O Si O Si O Si O O O O Si O Si Si Si O Si O O O Si O Si Si O Si Si O O Si O O Si O Si O O O O O O O Si Si O O O O Si O O O O O O Si O O Si O Hf O O O O Hf Hf O O Hf O O Hf O O Hf O Hf O O O O O Hf O Hf O O O O O O O Hf O O O Hf Hf Hf O O Hf O Hf Hf O O O Hf Hf Hf O O O O O O Hf Hf Hf O O Hf O O O O O O Hf Dy O O O O O O Dy Dy O O Ra O O Ra Ra Dy Ra", "tags": "000101110101011001100000000101101110000000101101110011000101111110111101122221211211221121212222121122221221211221121212221111222112111211111212111111111111111111", "positions_angstrom": [[1.98, 3.914, 8.084], [7.871, 2.614, 8.202], [5.545, 5.747, 6.706], [4.081, 7.481, 9.695], [4.013, 0.08, 6.126], [3.954, 1.638, 15.94], [5.325, 5.184, 10.749], [10.387, 2.337, 10.49], [9.98, 6.447, 5.324], [0.742, 6.322, 12.372], [4.756, 4.007, 8.473], [8.112, 9.594, 12.073], [0.583, 4.335, 8.813], [6.043, 8.784, 10.68], [5.443, 5.426, 12.348], [0.914, 9.46, 9.063], [7.845, 2.907, 6.587], [7.055, 9.625, 14.54], [1.963, 0.062, 9.663], [8.814, 4.104, 6.065], [8.344, 1.584, 5.751], [6.611, 7.559, 8.383], [1.002, 4.284, 5.67], [5.262, 9.753, 6.742], [1.362, 9.98, 6.549], [8.335, 0.04, 6.274], [10.143, 5.045, 6.164], [1.002, 4.931, 11.65], [5.351, 8.254, 6.118], [8.83, 3.679, 15.364], [2.832, 2.152, 12.973], [2.798, 0.661, 8.377], [0.245, 3.437, 11.701], [7.718, 6.059, 14.066], [5.03, 2.908, 15.813], [9.176, 7.733, 5.962], [5.084, 4.227, 6.904], [10.095, 8.07, 7.259], [2.203, 3.553, 6.496], [0.196, 9.522, 7.615], [6.27, 3.27, 6.336], [4.989, 9.603, 8.329], [8.317, 9.16, 13.639], [9.394, 0.018, 7.529], [7.164, 0.419, 9.816], [5.156, 3.759, 9.998], [2.123, 1.965, 6.191], [3.527, 3.389, 12.267], [8.374, 7.502, 13.793], [7.686, 9.985, 19.701], [6.756, 10.362, 6.613], [8.835, 9.25, 5.345], [4.626, 6.729, 12.792], [7.017, 5.474, 12.748], [10.26, 2.956, 8.986], [2.582, 0.539, 6.778], [6.294, 7.138, 6.835], [5.878, 0.461, 12.186], [7.734, 7.048, 6.155], [4.397, 0.65, 14.73], [6.509, 2.95, 10.28], [6.816, 10.106, 11.204], [8.869, 1.926, 10.748], [2.541, 4.665, 12.088], [1.035, 1.198, 10.476], [10.331, 5.324, 7.767], [3.98, 2.92, 10.767], [0.938, 5.245, 10.071], [7.616, 1.964, 9.674], [10.066, -0.04, 19.102], [3.7, 4.014, 6.088], [5.383, 8.3, 9.267], [4.875, 9.98, 20.29], [1.226, 7.332, 23.048], [4.723, 0.649, 24.575], [9.975, 0.962, 22.749], [4.722, 3.456, 24.513], [4.832, 4.816, 20.655], [8.226, 2.082, 23.042], [4.533, 1.062, 19.112], [4.651, 0.787, 17.164], [1.223, 0.649, 24.57], [3.134, 3.676, 20.513], [4.811, 4.055, 13.041], [4.727, 8.709, 24.521], [4.727, 7.333, 23.052], [1.252, 7.556, 20.844], [2.855, 2.411, 18.929], [2.976, 9.998, 24.147], [2.446, 2.156, 16.137], [9.977, 10.0, 24.145], [0.268, 4.989, 19.418], [2.975, 0.964, 22.755], [8.226, 5.897, 24.572], [4.721, 5.896, 24.575], [6.48, 8.741, 22.57], [5.773, 4.614, 16.487], [9.975, 6.216, 22.753], [8.33, 1.113, 18.763], [4.629, 7.508, 20.918], [1.224, 5.896, 24.568], [2.975, 6.216, 22.752], [1.222, 3.456, 24.508], [6.475, 6.217, 22.76], [4.436, 5.982, 16.969], [2.969, 3.486, 22.558], [9.973, 4.745, 24.137], [8.127, 4.706, 20.205], [9.975, 8.736, 22.567], [8.269, 2.228, 20.844], [-0.478, 8.847, 20.39], [2.971, 4.746, 24.139], [4.724, 2.082, 23.046], [-0.189, 7.867, 18.694], [8.326, 2.487, 14.404], [6.477, 9.999, 24.151], [4.622, 2.283, 20.875], [1.224, 2.081, 23.039], [6.486, 8.624, 20.416], [1.229, 8.707, 24.516], [8.224, 3.458, 24.511], [9.97, 3.487, 22.554], [4.64, 6.218, 19.053], [9.793, 3.634, 20.457], [1.202, 0.997, 19.549], [8.314, 7.705, 20.911], [6.473, 3.49, 22.56], [6.476, 0.967, 22.761], [8.227, 8.708, 24.524], [-0.186, 3.367, 15.898], [2.763, 10.381, 18.983], [6.474, 4.747, 24.144], [6.487, 3.588, 20.314], [3.012, 8.919, 20.434], [6.198, 7.505, 18.799], [8.23, 0.65, 24.572], [1.354, 6.588, 18.786], [1.23, 2.543, 20.945], [6.407, 2.005, 19.018], [6.009, 4.65, 18.481], [7.952, 0.83, 16.928], [2.984, 8.74, 22.565], [1.117, 5.866, 16.964], [8.227, 7.335, 23.053], [6.778, 1.167, 15.197], [6.625, 6.091, 15.282], [7.747, 3.942, 16.544], [2.844, 9.848, 10.788], [3.086, 7.688, 18.811], [1.238, 10.101, 20.956], [2.802, 5.078, 19.129], [2.978, 7.555, 11.539], [1.294, 3.707, 17.4], [-0.324, 2.454, 18.778], [9.749, 9.634, 14.172], [0.646, 7.414, 14.672], [2.913, 8.835, 13.344], [8.969, 5.133, 14.554], [8.398, 6.253, 18.052], [0.442, 1.455, 14.064], [3.814, 0.224, 12.602], [4.776, 8.22, 15.255]]}, "notes_on_the_results": {"known_limit": "Where our DFT code holds a lanthanide's 4f shell in the core, it uses pslibrary's PAW files with an added f projector. That projector was set by agreement with VASP, so a repeat in VASP isn't wholly independent. "}, "run_times": ["melt and quench of 2 cells with the learned potential PET-MAD, 64 runs (162 atoms): 3,016 to 5,166 s each on 4 vCPUs (AMD EPYC, Intel Xeon).", "r²SCAN relaxation in our DFT code, 126 runs (162 atoms): 286 to 3,027 s each on 16 vCPUs (AMD EPYC, Intel Xeon).", "HSE06 single point in our DFT code, 4 runs (162 atoms): 567 to 840 s each on 16 vCPUs (AMD EPYC)."]}